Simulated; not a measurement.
{"material": "amorphous SiO₂/largely crystalline HfO₂ with an oxide layer of 75% Po and 25% La", "family": "dipole layers between amorphous silica and largely crystalline hafnia", "design": {"dopant": "La", "codopant": "Po", "share": 75}, "added_cations_1e14_per_cm2": {"La": 1.81, "Po": 5.44}, "method": "Learned potentials made this structure. NEP89 quenched the two films, and PET-MAD relaxed them, and then, with every mass set to 25 u, melted the middle of the stack at 5000 K, held it at 3200 K for 4.5 ps, cooled it to 1400 K in 9 ps and then to 100 K, and relaxed it. r²SCAN at 500 eV (PAW, Γ point, dipole correction) then relaxed it for up to 12 steps, towards 0.12 eV/Å. Atoms tagged 0 stayed where the potentials put them, and those tagged 2 moved as one body. The undoped stacks' and crystalline oxides' values were calculated beforehand in the DFT code, with the same PAW files. A threshold shift is the vacuum step of a blank, which is the same stack with a layer of HfO₂, less this stack's.", "check_against_measurements": "This method missed its check: for six elements, differences between mean shifts were 0.32 V off, where 0.25 was allowed and predicting no change gives 0.44. That supports a large change's direction, and not its size. The other quantities are unchecked. No measured shift was compared for Po.", "limits": "There is no silicon channel, gate metal or fixed charge, and the layer was put at the interface by hand. The potentials have no explicit long-range electrostatics. PET-MAD's energies favour large dipoles more than r²SCAN's do, so it probably exaggerates differences between layers. The slab's free faces can set its gap. The melt's height is fixed by an assumed volume for each oxide, which the added thickness mostly repeats.", "note": "This is one small glass. Its step scatters from glass to glass by 0.6 to 1.2 V, depending on the layer, so only the mean of many is a prediction. A state's shares are as the DFT code divides it among the atoms, and another division would give other shares.", "zero_of_the_shifts": "The blank only adds HfO₂ to HfO₂, which should shift nothing, yet its vacuum step lies 0.26 ± 0.05 V from that of the stack with no layer, for an unknown cause. So the zero of these shifts is unsure by about that much, and those from the blank were mostly more negative than the measured ones.", "threshold_shift_of_all_cells_V": {"mean": -0.697, "standard_error": 0.066, "cells": 127, "mean_from_the_stack_with_no_layer": -0.438}, "r2SCAN": {"vacuum_step_hafnia_less_silica_eV": -1.055, "slab_gap_eV": 3.093, "highest_filled_state_shares": {"O": 0.94, "Si": 0.01, "Hf": 0.02, "Po": 0.04, "La": 0.01}, "lowest_empty_state_shares": {"O": 0.44, "Si": 0.0, "Hf": 0.03, "Po": 0.51, "La": 0.02}, "threshold_shift_V": -0.568, "largest_force_left_eV_per_angstrom": 0.747, "dopants": {"La": {"effective_coordination_number": 6.61, "oxygen_bond_angstrom": 2.493, "share_of_its_oxygens_on_Si": 0.21, "share_of_its_oxygens_on_Hf": 0.57}, "Po": {"effective_coordination_number": 3.92, "oxygen_bond_angstrom": 2.112, "share_of_its_oxygens_on_Si": 0.33, "share_of_its_oxygens_on_Hf": 0.38}}, "Si_O_Si_bridges": 44, "oxygens_on_one_Si": 8, "O_O_bonds": 0}, "structure_from_the_learned_potentials": {"cell_angstrom": [10.5, 10.5, 29.0], "elements": "O Si O Si O O O Si Si Si Si O O O O O O O Si O O O O O O O O Si Si O O O Si Si Si Si O O O O O Si O Si Si O O Si O O O Si Si Si O O Si O O O O O O O O O O Si Si O O Si O O O O Hf O Hf O Hf O O O O O O O Hf O O O O Hf O Hf Hf Hf Hf Hf O O O O O O O O Hf Hf O O O O O O O O Hf Hf O O Hf O Hf O O Hf O Hf O Hf O O Hf O Hf O Hf Hf O Hf O O Po O O O O Po La O Po O O O O O O La O Po O O Po Po O", "tags": "11100011011101111000110011011101001011001111000111100000000100000100000112211211111112122112122122112222121111211122211212222222211211212212112211111111111111111111111", "positions_angstrom": [[4.282, 2.773, 19.909], [3.624, 1.24, 13.895], [6.234, 2.905, 9.186], [8.991, 2.382, 6.162], [5.299, 9.043, 7.061], [9.316, 6.219, 5.076], [2.978, 0.135, 12.892], [7.584, 10.486, 11.238], [4.609, 7.704, 7.644], [2.149, 3.373, 10.834], [4.452, 3.926, 12.544], [1.988, 0.033, 10.235], [9.418, 9.768, 7.423], [7.16, 5.412, 15.656], [6.966, 5.414, 9.417], [2.946, 4.24, 11.97], [4.428, 5.035, 9.32], [3.86, 3.095, 7.949], [1.38, 1.75, 6.52], [6.755, 5.609, 5.068], [0.817, 2.611, 11.238], [4.821, 7.822, 9.234], [10.026, 8.776, 5.074], [5.055, 3.831, 5.809], [5.593, 4.078, 11.405], [7.974, 1.19, 10.161], [8.08, 2.36, 7.515], [5.164, 8.399, 10.708], [9.372, 5.764, 11.552], [9.978, 7.236, 11.838], [10.437, 7.407, 7.273], [8.951, 9.618, 11.395], [5.292, 5.45, 5.742], [2.692, 6.386, 6.092], [2.74, 1.042, 9.229], [8.342, 5.941, 8.701], [5.633, 7.2, 11.674], [9.418, 5.582, 9.888], [0.071, 2.704, 6.434], [8.96, 0.892, 5.457], [1.918, 4.318, 9.526], [2.478, 9.814, 11.583], [10.381, 4.765, 12.346], [10.228, 8.679, 11.197], [9.948, 10.167, 5.925], [8.339, 5.241, 7.26], [8.464, 3.611, 5.242], [7.263, 1.721, 8.781], [6.315, 9.566, 10.74], [1.079, 9.091, 12.038], [7.289, 0.632, 12.677], [4.161, 2.634, 6.427], [5.199, 0.071, 7.576], [8.218, 5.172, 5.642], [0.951, 0.298, 5.922], [2.693, 2.35, 5.755], [10.4, 7.28, 5.642], [2.547, 5.174, 7.186], [3.906, 0.121, 8.554], [10.478, 8.602, 9.6], [8.208, 7.57, 8.542], [5.4, 6.366, 7.108], [3.919, 6.022, 5.058], [6.625, 0.3, 8.283], [1.715, 1.569, 8.084], [3.194, 2.222, 10.27], [4.995, 1.237, 6.45], [9.597, 8.398, 8.273], [3.162, 4.442, 8.513], [3.12, 7.67, 6.986], [1.366, 6.71, 5.241], [5.832, 4.36, 9.822], [2.556, 1.083, 18.489], [1.825, 9.706, 23.937], [1.826, 6.208, 23.942], [7.838, 8.281, 13.988], [1.269, 6.344, 18.261], [1.824, 2.705, 23.938], [6.436, 4.564, 19.758], [10.382, 2.615, 20.384], [3.573, 1.106, 16.668], [3.631, 3.113, 16.873], [7.388, 9.313, 16.613], [6.942, 2.671, 20.371], [0.354, 0.261, 16.992], [4.23, 4.458, 21.928], [0.218, 9.678, 20.192], [9.48, 4.464, 21.927], [2.976, 7.957, 23.513], [8.19, 10.262, 19.421], [5.215, 7.915, 15.063], [9.484, 7.956, 21.928], [2.944, 9.575, 20.006], [2.972, 0.956, 23.51], [6.751, 0.959, 22.125], [3.69, 7.928, 16.262], [0.39, 9.706, 22.408], [5.641, 6.208, 22.412], [4.024, 7.764, 19.717], [9.402, 8.148, 19.804], [9.477, 0.962, 21.925], [1.505, 4.458, 22.123], [9.516, 9.71, 23.876], [9.514, 2.71, 23.878], [8.152, 5.269, 19.51], [9.518, 6.208, 23.884], [1.404, 4.233, 18.726], [2.418, 1.516, 14.952], [6.581, 9.438, 18.407], [9.911, 4.328, 19.374], [6.755, 4.459, 22.122], [2.36, 6.182, 16.391], [2.803, 9.708, 16.413], [5.142, 0.52, 17.993], [4.226, 0.957, 21.928], [7.077, 6.207, 23.941], [4.267, 9.709, 23.886], [5.549, 4.494, 17.956], [4.112, 0.7, 19.798], [8.222, 0.958, 23.51], [4.855, 4.854, 13.812], [4.267, 6.205, 23.881], [8.226, 7.957, 23.512], [1.51, 7.957, 22.122], [2.973, 4.455, 23.512], [7.074, 2.71, 23.939], [6.757, 7.956, 22.124], [5.637, 2.709, 22.412], [7.076, 9.706, 23.938], [8.587, 1.579, 20.079], [7.75, 7.797, 18.781], [5.638, 9.707, 22.413], [5.494, 9.629, 20.253], [9.896, 3.282, 14.654], [0.387, 2.708, 22.409], [5.533, 6.276, 20.336], [8.224, 4.458, 23.511], [1.501, 0.957, 22.121], [1.378, 9.807, 18.48], [0.389, 6.209, 22.412], [10.456, 8.105, 18.089], [3.377, 3.95, 18.648], [4.232, 7.963, 21.931], [4.264, 2.707, 23.88], [5.888, 3.879, 15.935], [0.262, 1.025, 13.225], [7.278, 2.349, 16.026], [3.724, 8.877, 11.261], [8.873, 2.756, 18.442], [7.016, 10.08, 14.631], [8.552, 7.076, 16.596], [4.343, 2.391, 13.046], [1.39, 6.212, 14.51], [10.049, 5.475, 17.565], [5.004, 8.091, 17.973], [8.905, 0.376, 15.038], [3.195, 5.932, 19.187], [2.484, 7.879, 14.409], [4.757, 0.768, 14.981], [0.843, 9.985, 14.714], [7.912, 5.645, 12.232], [9.372, 2.04, 16.261], [2.446, 8.031, 18.236], [0.161, 6.366, 20.128], [6.475, 6.664, 13.471], [9.771, 2.637, 12.639], [10.398, 7.364, 15.099]]}, "structure_after_r2SCAN": {"cell_angstrom": [10.5, 10.5, 29.0], "elements": "O Si O Si O O O Si Si Si Si O O O O O O O Si O O O O O O O O Si Si O O O Si Si Si Si O O O O O Si O Si Si O O Si O O O Si Si Si O O Si O O O O O O O O O O Si Si O O Si O O O O Hf O Hf O Hf O O O O O O O Hf O O O O Hf O Hf Hf Hf Hf Hf O O O O O O O O Hf Hf O O O O O O O O Hf Hf O O Hf O Hf O O Hf O Hf O Hf O O Hf O Hf O Hf Hf O Hf O O Po O O O O Po La O Po O O O O O O La O Po O O Po Po O", "tags": "11100011011101111000110011011101001011001111000111100000000100000100000112211211111112122112122122112222121111211122211212222222211211212212112211111111111111111111111", "positions_angstrom": [[4.573, 2.42, 19.827], [3.65, 1.136, 13.821], [6.238, 2.914, 9.215], [8.991, 2.382, 6.162], [5.299, 9.043, 7.061], [9.316, 6.219, 5.076], [2.921, 0.113, 12.791], [7.485, 10.475, 11.223], [4.609, 7.704, 7.644], [2.083, 3.274, 10.8], [4.361, 3.859, 12.538], [1.965, -0.045, 10.162], [9.418, 9.768, 7.423], [7.03, 5.213, 15.545], [6.972, 5.415, 9.437], [2.848, 4.124, 11.976], [4.421, 5.041, 9.321], [3.86, 3.095, 7.949], [1.38, 1.75, 6.52], [6.755, 5.609, 5.068], [0.782, 2.448, 11.18], [4.78, 7.817, 9.231], [10.026, 8.776, 5.074], [5.055, 3.831, 5.809], [5.527, 4.121, 11.429], [7.944, 1.174, 10.165], [8.08, 2.36, 7.515], [5.084, 8.383, 10.712], [9.412, 5.707, 11.481], [9.988, 7.188, 11.813], [10.437, 7.407, 7.273], [8.804, 9.508, 11.332], [5.292, 5.45, 5.742], [2.692, 6.386, 6.092], [2.726, 1.008, 9.214], [8.342, 5.941, 8.701], [5.677, 7.228, 11.648], [9.462, 5.566, 9.821], [0.071, 2.704, 6.434], [8.96, 0.892, 5.457], [1.912, 4.26, 9.512], [2.404, 9.75, 11.526], [10.491, 4.705, 12.182], [10.136, 8.643, 11.174], [9.948, 10.167, 5.925], [8.339, 5.241, 7.26], [8.464, 3.611, 5.242], [7.257, 1.726, 8.779], [6.144, 9.637, 10.752], [0.942, 9.179, 12.029], [7.272, 0.593, 12.679], [4.161, 2.634, 6.427], [5.199, 0.071, 7.576], [8.218, 5.172, 5.642], [0.951, 0.298, 5.922], [2.693, 2.35, 5.755], [10.4, 7.28, 5.642], [2.547, 5.174, 7.186], [3.906, 0.121, 8.554], [10.475, 8.59, 9.598], [8.208, 7.57, 8.542], [5.4, 6.366, 7.108], [3.919, 6.022, 5.058], [6.625, 0.3, 8.283], [1.715, 1.569, 8.084], [3.189, 2.163, 10.265], [4.995, 1.237, 6.45], [9.597, 8.398, 8.273], [3.162, 4.442, 8.513], [3.12, 7.67, 6.986], [1.366, 6.71, 5.241], [5.823, 4.373, 9.838], [2.593, 0.833, 18.391], [1.722, 9.371, 23.732], [1.723, 5.874, 23.736], [7.79, 8.004, 13.822], [1.354, 6.014, 18.037], [1.72, 2.371, 23.732], [6.593, 4.227, 19.621], [10.466, 2.286, 20.156], [3.59, 0.863, 16.58], [3.739, 2.865, 16.867], [7.315, 8.929, 16.41], [7.297, 2.366, 20.123], [0.429, -0.055, 16.868], [4.127, 4.124, 21.722], [0.162, 9.384, 19.983], [9.376, 4.129, 21.721], [2.873, 7.622, 23.308], [8.179, 9.878, 19.19], [5.211, 7.687, 14.797], [9.38, 7.621, 21.723], [2.932, 9.248, 19.811], [2.869, 0.622, 23.305], [6.648, 0.624, 21.919], [3.7, 7.677, 16.052], [0.287, 9.372, 22.202], [5.538, 5.873, 22.207], [4.046, 7.46, 19.517], [9.402, 7.794, 19.596], [9.373, 0.628, 21.72], [1.402, 4.124, 21.918], [9.413, 9.376, 23.67], [9.411, 2.376, 23.672], [8.248, 4.936, 19.113], [9.415, 5.873, 23.678], [1.517, 3.914, 18.567], [2.482, 1.416, 14.914], [6.585, 9.079, 18.214], [10.021, 3.977, 19.108], [6.652, 4.125, 21.916], [2.431, 5.918, 16.15], [2.853, 9.466, 16.249], [5.171, 0.203, 17.814], [4.123, 0.623, 21.722], [6.974, 5.873, 23.735], [4.164, 9.374, 23.68], [5.609, 4.209, 17.863], [4.143, 0.36, 19.63], [8.119, 0.624, 23.304], [4.663, 4.771, 13.831], [4.164, 5.871, 23.676], [8.123, 7.622, 23.306], [1.407, 7.623, 21.916], [2.869, 4.121, 23.306], [6.971, 2.375, 23.733], [6.654, 7.622, 21.918], [5.534, 2.374, 22.206], [6.973, 9.372, 23.733], [8.774, 1.183, 19.745], [7.763, 7.437, 18.577], [5.535, 9.372, 22.207], [5.458, 9.246, 20.04], [9.344, 3.529, 14.438], [0.284, 2.374, 22.203], [5.563, 5.933, 20.133], [8.121, 4.124, 23.306], [1.398, 0.623, 21.916], [1.384, 9.485, 18.309], [0.286, 5.874, 22.206], [10.49, 7.748, 17.91], [3.497, 3.64, 18.666], [4.129, 7.629, 21.725], [4.161, 2.373, 23.674], [5.831, 3.641, 15.838], [0.157, 1.287, 13.584], [7.28, 2.174, 15.977], [3.595, 8.716, 11.275], [9.127, 2.362, 18.057], [6.97, 9.805, 14.51], [8.62, 6.702, 16.423], [4.374, 2.305, 12.999], [1.414, 6.039, 14.287], [10.203, 5.087, 17.277], [5.005, 7.761, 17.748], [8.838, 0.049, 15.015], [3.233, 5.637, 19.006], [2.472, 7.724, 14.211], [4.8, 0.576, 14.849], [0.845, 9.841, 14.655], [7.985, 5.469, 12.162], [9.357, 1.917, 15.92], [2.481, 7.725, 18.011], [0.161, 6.011, 19.905], [6.425, 6.466, 13.401], [9.67, 2.7, 12.536], [10.435, 7.138, 14.947]]}, "run_times": ["melt and quench of 2 cells with the learned potential PET-MAD, 64 runs (167 atoms): 2,121 to 5,614 s each on 4 vCPUs (AMD EPYC, Intel Xeon).", "r²SCAN relaxation, 128 runs (167 atoms): 525 to 2,650 s each on 16 vCPUs (AMD EPYC, Intel Xeon).", "HSE06 single point, 4 runs (167 atoms): 605 to 1,013 s each on 16 vCPUs (AMD EPYC)."]}